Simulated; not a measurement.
{"what": "the Si 2p and O 1s XPS lines at a defect", "defect": "a vacancy of O", "place": "3.9 Å into the amorphous SiO₂ from interface 1, Si(001) under SiO₂", "stack": "SiO₂ on Si(001) (model 2)", "series": ["XPS lines: the O vacancy in a stack of SiO₂ on Si(001) (model 2), by its depth at interface 1, Si(001) under SiO₂"], "model": "The clean cell has 257 atoms and is 12.2 × 12.2 Å in the plane. It repeats 18 Å of Si and 12 Å of amorphous SiO₂, with no vacuum. In the plane the Si has r²SCAN's lattice constant (a = 5.444 Å). The film is one small, fully bonded network of about 2.2 g/cm³, which stands in for the glass. The channel's atoms with one, two and three bonds to O number 5, 4 and 3 at interface 1, and 3, 4 and 5 at interface 2. The cell is one of 48 networks that were annealed by switching bonds under a model of springs, with six H atoms on chosen sorts of site. The learned potential PET-MAD relaxed the lowest, and r²SCAN chose among eight for a low energy, a clean gap, a small field in the channel and a usual density. The cell was aged until 47 anneals and pushes with PET-MAD proposed nothing that r²SCAN put 0.01 eV lower. r²SCAN then relaxed its atoms and its period. A real interface has many local structures, and this is only one.", "method": "XPS binding energies by ΔSCF in VASP 6.6.1, with plane waves to 420 eV and PAW potentials, in the screened hybrid HSE06, the meta-GGA r²SCAN and the GGA PBEsol, each self-consistent. A binding energy is the total energy with one core electron taken from one atom, less the ground state's, with the atoms held. The valence electrons relax about the hole. The hole is spherical and has no spin, and the other core electrons are frozen, so there are no multiplets, spin–orbit splittings, satellites or widths. The structures were relaxed beforehand in our DFT code's HSE06. The runs have the one k-point (¼, ¼, ¼). The electron leaves the cell, and the hole's periodic images are removed by this study's own solution of Komsa and Pasquarello's model, with the layers' calculated optical permittivities. That leaves a lone hole at its nearest interface, with the thick layer on each side going on for ever, and with any layer of under 8.5 Å between them as it is. No layer has free carriers. The defect has the lowest form that a search found near its site, from starts that were built by rule or proposed by learned potentials. It's named as it was built, and its bonds show what it became. Only a few of the added and near atoms have a hole. Most near ones were picked for a bond to an added atom or for the largest change of their potential in our DFT code, so they aren't typical. Each charge has the spin that a search for lower electronic states found in our DFT code, and keeps it with the hole. Of the charges that stayed at the defect, those given are up to three that HSE06 has lowest as the Fermi level crosses the gap of Si, with the one at its top, and the neutral one of a bare O vacancy. None under −4 was tried, and those over +4 only for some impurities and added protons. The defect's own images are removed by that model too, with static permittivities, and its cell is lined up with the clean stack at the far atoms. The PAW files are H, O and Si_GW. VASP's warning from BRMIX comes once, as a charged cell's run starts from neutral atoms' densities, and is harmless there. Where mixing didn't settle, a run went on by direct minimisation, and any error from FEXCP is that first try's.", "known_errors": "Against measurements, this study's HSE06 values (r²SCAN's at metals) were off on average by 0.32 eV (28.4%) in 55 shifts of atoms at interfaces or defects (with the right sign in 50 of the 51 of 0.3 eV or more), 0.33 eV (12.1%) in 16 shifts between layers (with the right sign in 16 of the 16 of 0.3 eV or more) and 0.42 eV (42% of a typical shift of 1 eV) in 38 lines counted from another element's or from a metal's Fermi level. Our marks are 25% with nine right signs in ten for each of the first two groups, and 0.5 eV for the third. By those, the first misses. Without GeO₂'s values, whose miss led us to change Ge's PAW file, the first group was 0.29 eV (26.6%) off, and the first misses. 49 more measured values have no calculated one. A measured peak's assignment to a bonding is itself often inferred, and some were measured on another shell, as Ga's and Ge's 3d. Of the shifts in the first two groups, Si's 36 were 0.20 eV (10.8%) off; O's 12 were 0.50 eV (32.1%) off. As a test of the frozen core, HSE06's shifts between gas molecules were set against all-electron ΔSCF in PySCF: Si 2p was, on average over 5 shifts, 0.26 eV (12%) too large; O 1s was, on average over 15 shifts, 0.02 eV (1%) off. In r²SCAN, a cell of twice the area moved six shifts in three clean stacks by up to 0.04 eV (4% of a shift of 1 eV), and a 4 × 4 mesh of k-points by up to 0.01. A shift between two layers includes this model's interface dipole. Its error can only be judged from the band offsets, which have the functional's own error too. In our DFT code's HSE06 its barrier for holes from Si into amorphous SiO₂, as a mean over its interfaces, is 0.73 eV (16%) under the median of 4 laboratories' measurements. Over this study's defects the size checks average 0.02, 0.03 and 0.07 eV at charges 0, ±1 and ±2 (about 9, 3 and 6% of the initial-state changes), though far-reaching forms have none. At ±3 and ±4, where few have one, the correction for the defect's images averages 0.4 eV (25%). No higher charge has one, so those are the least sure. ", "conventions": "A shift is positive where the binding energy is higher, and counts from a layer's mean line in the clean stack: Si 2p from that of the Si and O 1s from that of the amorphous SiO₂. A mean line is that of the layer's regular inner atoms, with their mean initial state and the mean screening of up to three of them. A shift's initial-state part is that of the core's Kohn–Sham level in the ground state, and its final-state part is the rest, which comes from how the hole is screened. Each binding energy is calculated as a difference from the same line in a gas, and put on an absolute scale by the measured Si 2p at 107.3 eV in SiH₄ (as given in Ozaki, arXiv:1607.05544, 2016) and O 1s at 539.9 eV in H₂O (as given in Huang, J. Chem. Theory Comput., 20, 7990, 2024). A shift uses no measured value. The valence edge of Si is its bulk's, at the layer's middle in the clean stack, in each functional's own bands, and a crystal's includes spin–orbit coupling. Its distance from this cell's last filled level is our DFT code's, with r²SCAN's for PBEsol. A measurement from the Fermi level is higher by that level's height over the edge. An IAO charge is an atom's charge in our DFT code's intrinsic atomic orbitals, in HSE06, without the hole. Atoms keep their numbers in the clean stack. A depth counts from the plane that divides two layers, which an interface's own atoms can lie on either side of. Both interfaces are Si(001) under SiO₂. Added atoms follow the last. A change is an atom's binding energy with the defect, less its own in the clean stack. Places in Å count from the defect's centre, with z across the layers. A size check is what a cell of twice the area, relaxed again, would add to a line's initial-state part, going by the potential at that atom in our DFT code's HSE06. The values don't include it.", "mean_lines_of_the_clean_stack": [{"line": "Si 2p", "layer": "Si", "inner_atoms": 90, "of_which_a_hole_counts_in_the_mean": 1, "shift_eV": "the zero", "Si 2p binding energy from the valence edge of Si, eV": {"HSE06": 99.14, "r²SCAN": 99.29, "PBEsol": 99.61}, "standard_deviation_of_their_initial_state_shifts_in_PBEsol_eV": 0.09, "slope_of_the_layer's_initial_state_shifts_along_z_in_PBEsol_eV_per_nm": -0.01, "part of the line that is screening by the other layers, in the continuum model, eV": 0.02}, {"line": "Si 2p", "layer": "amorphous SiO₂", "inner_atoms": 15, "of_which_a_hole_counts_in_the_mean": 3, "shift_eV": {"HSE06": 4.08, "r²SCAN": 4.19, "PBEsol": 3.8}, "Si 2p binding energy from the valence edge of Si, eV": {"HSE06": 103.22, "r²SCAN": 103.48, "PBEsol": 103.42}, "standard_deviation_of_their_initial_state_shifts_in_PBEsol_eV": 0.16, "slope_of_the_layer's_initial_state_shifts_along_z_in_PBEsol_eV_per_nm": 0.08, "part of the line that is screening by the other layers, in the continuum model, eV": -0.25}, {"line": "O 1s", "layer": "amorphous SiO₂", "inner_atoms": 32, "of_which_a_hole_counts_in_the_mean": 3, "shift_eV": "the zero", "O 1s binding energy from the valence edge of Si, eV": {"HSE06": 532.24, "r²SCAN": 532.57, "PBEsol": 532.74}, "standard_deviation_of_their_initial_state_shifts_in_PBEsol_eV": 0.11, "slope_of_the_layer's_initial_state_shifts_along_z_in_PBEsol_eV_per_nm": 0.08, "part of the line that is screening by the other layers, in the continuum model, eV": -0.23}], "the_same_atoms_in_the_clean_stack": [{"atom": "Si163", "place": "4.6 Å into the amorphous SiO₂ from interface 1", "bonds_angstrom": {"O198": 1.603, "O218": 1.603, "O235": 1.603, "O207": 1.603}, "iao_charge": 1.86, "Si 2p shift, eV": {"HSE06": 3.78, "r²SCAN": 3.89, "PBEsol": 3.54}, "parts_of_PBEsol's_shift_eV": {"initial_state": 1.14, "final_state": 2.4}}, {"atom": "Si154", "place": "2.8 Å into the amorphous SiO₂ from interface 1", "bonds_angstrom": {"O235": 1.601, "O191": 1.605, "O189": 1.606, "O201": 1.613}, "iao_charge": 1.85, "Si 2p shift, eV": {"HSE06": 3.84, "r²SCAN": 3.95, "PBEsol": 3.55}, "parts_of_PBEsol's_shift_eV": {"initial_state": 1.41, "final_state": 2.14}}, {"atom": "O198", "place": "5.3 Å into the amorphous SiO₂ from interface 1", "bonds_angstrom": {"Si3": 1.599, "Si163": 1.603}, "bond_angles_degrees": [129], "iao_charge": -0.93, "O 1s shift, eV": {"HSE06": -0.12, "r²SCAN": -0.14, "PBEsol": -0.1}, "parts_of_PBEsol's_shift_eV": {"initial_state": -0.28, "final_state": 0.18}}], "with_the_defect": [{"charge": "0", "net_spin_moment_mu_B": 0, "Fermi levels at which our DFT code's HSE06 has it lowest of the charges that stayed at the defect, in eV over the valence edge of Si where that layer comes nearest, in a gap of 1.13 eV": [0.0, 1.13], "place": "3.9 Å into the amorphous SiO₂ from interface 1", "new_bonds_angstrom": {"Si154–Si163": 2.43}, "atoms_with_a_hole": [{"atom": "Si163", "which": "1.3 Å from the defect's centre", "place": "4.4 Å into the amorphous SiO₂ from interface 1", "bonds_angstrom": {"O207": 1.615, "O198": 1.618, "O218": 1.623, "Si154": 2.426}, "iao_charge": 1.41, "Si 2p shift, eV": {"HSE06": 3.23, "r²SCAN": 3.28, "PBEsol": 3.01}, "parts_of_PBEsol's_shift_eV": {"initial_state": 1.13, "final_state": 1.88}, "change_eV": {"HSE06": -0.56, "r²SCAN": -0.61, "PBEsol": -0.53}, "parts_of_PBEsol's_change_eV": {"initial_state": -0.02, "final_state": -0.51}, "size_check_eV": -0.01}, {"atom": "Si154", "which": "1.3 Å from the defect's centre", "place": "2.9 Å into the amorphous SiO₂ from interface 1", "bonds_angstrom": {"O191": 1.623, "O189": 1.624, "O201": 1.64, "Si163": 2.426}, "iao_charge": 1.4, "Si 2p shift, eV": {"HSE06": 3.35, "r²SCAN": 3.41, "PBEsol": 3.1}, "parts_of_PBEsol's_shift_eV": {"initial_state": 1.4, "final_state": 1.7}, "change_eV": {"HSE06": -0.49, "r²SCAN": -0.55, "PBEsol": -0.45}, "parts_of_PBEsol's_change_eV": {"initial_state": -0.01, "final_state": -0.44}, "size_check_eV": -0.04}, {"atom": "O198", "which": "2.2 Å from the defect's centre", "place": "5.2 Å into the amorphous SiO₂ from interface 1", "bonds_angstrom": {"Si3": 1.606, "Si163": 1.618}, "bond_angles_degrees": [133], "iao_charge": -0.93, "O 1s shift, eV": {"HSE06": -0.26, "r²SCAN": -0.28, "PBEsol": -0.24}, "parts_of_PBEsol's_shift_eV": {"initial_state": -0.18, "final_state": -0.06}, "change_eV": {"HSE06": -0.14, "r²SCAN": -0.14, "PBEsol": -0.14}, "parts_of_PBEsol's_change_eV": {"initial_state": 0.11, "final_state": -0.25}, "size_check_eV": 0.01}], "near_atoms_angstrom": {"Si154": [-0.36, -0.79, -0.95], "Si163": [-0.3, 1.17, 0.48], "O198": [1.06, 1.5, 1.29], "O201": [0.17, -2.22, -0.37], "O191": [0.44, -0.63, -2.35], "O189": [-1.94, -0.86, -1.3], "O218": [-1.46, 1.27, 1.61], "O207": [-0.49, 2.44, -0.5], "O184": [0.81, 0.0, 3.38], "Si3": [1.46, 1.39, 2.84], "O230": [-2.76, -0.74, 2.45], "Si148": [-2.85, 0.87, 2.3], "Si7": [0.64, -3.66, -0.99], "Si161": [-3.36, -0.58, -2.03], "Si131": [1.34, -0.72, -3.71], "Si170": [-0.03, 3.98, -0.61], "O247": [-4.04, 0.7, -1.31]}, "PBEsol's initial-state changes of the near atoms' lines, with no hole, eV": {"Si154 2p": -0.01, "Si163 2p": -0.02, "O198 1s": 0.11, "O201 1s": 0.14, "O191 1s": 0.03, "O189 1s": 0.08, "O218 1s": 0.05, "O207 1s": 0.03, "O184 1s": -0.02, "Si3 2p": 0.09, "O230 1s": -0.02, "Si148 2p": 0.04, "Si7 2p": 0.15, "Si161 2p": 0.02, "Si131 2p": 0.06, "Si170 2p": 0.04, "O247 1s": -0.02}}], "agreement_of_the_functionals_on_the_changes": {"margin": 0.1, "all methods": {"on_each_atom's_sign": {"agree": 3, "disagree": 0}, "on_each_pair's_order": {"agree": 2, "disagree": 0, "too_close_to_tell": 1}}, "r²SCAN against HSE06": {"on_each_atom's_sign": {"agree": 3, "disagree": 0}, "on_each_pair's_order": {"agree": 2, "disagree": 0, "too_close_to_tell": 1}, "mean_difference": -0.0367, "mean_absolute_difference_as_percent_of_the_mean_size": 9.2, "mean_absolute_difference_in_changes_between_atoms_as_percent_of_their_mean_size": 14.3}, "PBEsol against HSE06": {"on_each_atom's_sign": {"agree": 3, "disagree": 0}, "on_each_pair's_order": {"agree": 2, "disagree": 0, "too_close_to_tell": 1}, "mean_difference": 0.0233, "mean_absolute_difference_as_percent_of_the_mean_size": 5.9, "mean_absolute_difference_in_changes_between_atoms_as_percent_of_their_mean_size": 9.5}}, "median minutes for one hole on 32 CPUs, with each functional starting from the last one's orbitals": {"PBEsol": 4.5, "r²SCAN": 5.0, "HSE06": 18.8}, "run_times": ["single points of the ground state in VASP, in PBEsol, then r²SCAN, then HSE06, 2 runs (256 to 257 atoms): 2,164 to 2,820 s each on 32 vCPUs (AMD EPYC, Intel Xeon).", "single points with a core hole in VASP, in PBEsol, then r²SCAN, then HSE06, 13 runs (256 to 257 atoms): 1,161 to 2,671 s each on 32 vCPUs (AMD EPYC, Intel Xeon)."]}